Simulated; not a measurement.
{"property": "migration barrier, by several methods", "host": "HfO2", "host_structure": "monoclinic", "defect": "interstitial C", "charge": -2, "unpaired_electrons": 0, "definition": "The highest point of the lowest path that was found on which the guest can travel without end in at least one direction, counted from the defect's lowest form (a form is a relaxed local minimum), at a fixed charge and spin. As for diffusion in equilibrium, the path needn't pass through that form, though a guest that starts there has to get out of it first. The guest may take a host atom's site while that atom stays beside it (within 3.3 Å for the lowest form, unless the path has a lower one, and about 4.7 Å on the way, or 0.3 Å more in the larger cell). It leaves out the energy to form the defect, and any trapping at others. That path is r²SCAN's, for travel within the (1 0 0) plane. A rough first look in r²SCAN tried the charges +4, +2, 0 and −2. This one was taken as the lowest of those over part of the gap. It needn't be the stable one at a given Fermi level.", "in_every_method": "The structures are r²SCAN's, in fixed supercells on the host's r²SCAN lattice, and the other methods' values are at those. A method shares the doubts of those that it builds on. There is no zero-point, thermal or spin–orbit term, and the two functionals have no added dispersion term. The values are for supercells with no spin polarisation, and a state with opposite moments on two parts of the defect can be lower. A charged cell has a uniform background, and no correction, which would nearly cancel in a barrier.", "check_against_measurements": "The only measured barriers of interstitials in oxides were of H, Li and He in TiO₂, SnO₂ and In₂O₃. The methods agreed far better with each other than with those. The search can miss a lower form or path, which no later method would mend, and a measured barrier can include trapping or be along a harder direction.", "methods": [{"method": "r²SCAN", "program": "dft", "how": "Plane-wave PAW DFT, on the host's r²SCAN lattice, with the supercell fixed and all atoms free. Forms were relaxed from many starts and joined by climbing-image elastic bands, in r²SCAN at 420 eV, in 96 sites with one mean-value k-point. The search then went on from its low forms and hops in 240 sites with the Γ point. In all it took 122 relaxations and 98 bands in r²SCAN. r²SCAN's barrier is from single points on the deciding structures, at 520 eV with one mean-value k-point. Those runs were made earlier, and aren't among the times below.", "known_error": "It missed 5 measured barriers in oxides by 0.42 eV on average (at worst 1.16 too low).", "barrier_eV": 2.09}, {"method": "HSE06", "program": "dft", "how": "r²SCAN's value, plus the change from r²SCAN to HSE06 in self-consistent single points, in 96 sites at 520 eV with one mean-value k-point.", "known_error": "It missed 5 measured barriers in oxides by 0.44 eV on average (at worst 1.17 too low).", "barrier_eV": 2.12}, {"method": "RPA+ on r²SCAN's orbitals", "program": "dft", "how": "r²SCAN's value, plus the change from r²SCAN to exact exchange with random-phase correlation and a local short-range correction, evaluated once on r²SCAN's orbitals. That is for the whole cell of 96 sites at 500 eV, without the cores' correlation, at the one k-point (½, ½, 0).", "known_error": "It missed 5 measured barriers in oxides by 0.47 eV on average (at worst 1.16 too low). Another k-point moved its change by up to 0.24 eV in a test with a small gap, and by 0.03 or less in four others.", "barrier_eV": 2.04, "each_run_with_its_scf": ["72.4 minutes on 60 vCPUs, with 39 GiB", "65.2 minutes on 60 vCPUs, with 39 GiB"]}, {"method": "RPA+ on HSE06's orbitals", "program": "dft", "how": "HSE06's value, plus the change from HSE06 to exact exchange with random-phase correlation and a local short-range correction, evaluated once on HSE06's orbitals. That is for the whole cell of 96 sites at 500 eV, without the cores' correlation, at the one k-point (½, ½, 0).", "known_error": "It missed 5 measured barriers in oxides by 0.47 eV on average (at worst 1.16 too low). Other k-points moved its change by up to 0.05 eV in five hops in Si and Ge.", "barrier_eV": 2.06, "each_run_with_its_scf": ["59.8 minutes on 60 vCPUs, with 62 GiB", "76.4 minutes on 60 vCPUs, with 62 GiB"]}, {"method": "CCSD(T) embedded in RPA+", "program": "dft", "how": "The value in RPA+ on HSE06's orbitals, plus the change when coupled cluster with singles, doubles and perturbative triples replaces it for 58 electrons on and around 1 C, 1 O and 2 Hf, in the same cell and at the same k-point. It keeps about 8 to 11 virtual natural orbitals for each occupied one, with an MP2 correction for more. The rest of the crystal stays in RPA+.", "known_error": "It missed 5 measured barriers in oxides by 0.46 eV on average (at worst 1.13 too low). A larger region or more virtual orbitals moved it by up to 0.03 eV in five simple closed-shell hops.", "barrier_eV": 2.08, "each_run_with_its_scf_and_rpa": ["179.8 minutes on 60 vCPUs, with 62 GiB", "137.8 minutes on 60 vCPUs, with 62 GiB"]}], "warnings_in_those_runs": {"correlation_precision": "With these settings, the correlated method runs partly below double precision."}, "structures": {"about": "r²SCAN's places in the smaller cell, in Å, of the atoms near the change, at the minimum and then at the saddle, where like atoms are paired by nearness. The saddle needn't lie beside the minimum, so the arrows needn't show a single hop, and an atom's periodic image may be nearer to the guest than the place that is shown. A star marks CCSD(T)'s region.", "unit_cell_ang": [[5.114, 0.0, 0.0], [0.0, 5.182, 0.0], [-0.871, 0.0, 5.223]], "supercell_ang": [[-1.741, 0.0, 10.446], [9.357, 0.0, 5.223], [-0.871, 10.363, 5.223]], "atoms": ["C* 0.00 0.00 0.00 → -0.83 0.79 -0.73", "O* -0.94 -0.85 0.60 → 0.11 -0.32 -0.08", "Hf* 1.52 1.05 -0.90 → 1.45 1.11 -0.98", "Hf* -0.65 -1.48 -1.43 → -0.87 -1.35 -1.58", "Hf -1.11 1.48 1.21 → -1.11 1.61 1.24", "Hf 1.08 -1.05 1.60 → 1.16 -1.12 1.65", "O -1.88 2.22 -0.69 → -2.15 2.76 -0.40", "O -0.46 0.11 2.74 → -0.43 0.07 2.57", "O 0.60 -2.68 0.22 → 0.56 -2.68 0.34", "O 2.42 0.41 0.92 → 2.22 0.49 0.93", "O -2.40 -2.26 2.01 → -2.27 -2.11 1.89", "Hf -3.57 1.11 -0.97 → -3.31 1.14 -0.89", "O -2.99 0.60 1.01 → -2.90 0.56 1.07", "O 0.44 0.05 -2.68 → 0.50 -0.01 -2.77", "O 0.48 2.72 0.22 → 0.54 2.77 0.29", "O -2.40 -0.39 -1.70 → -2.80 -0.68 -1.69", "O -1.82 -3.07 -0.73 → -1.81 -2.99 -0.71", "Hf -1.09 -3.59 1.17 → -1.09 -3.64 1.20", "Hf -0.66 3.68 -1.40 → -0.66 3.68 -1.36", "O 0.01 -2.59 2.83 → 0.02 -2.59 2.87", "O 0.90 2.57 -2.38 → 0.93 2.61 -2.41", "O 2.76 -0.39 -1.73 → 2.73 -0.40 -1.72", "Hf -4.01 -1.05 1.64 → -4.01 -1.04 1.62"]}, "run_times": ["r²SCAN single point, in the DFT code, 2 runs (97 atoms): 15 to 18 s each on 16 vCPUs (AMD EPYC).", "HSE06 single point, in the DFT code, 2 runs (97 atoms): 92 to 112 s each on 16 vCPUs (AMD EPYC).", "RPA+ single point on r²SCAN's orbitals, in the DFT code, 2 runs (97 atoms): 3,914 to 4,346 s each on 60 vCPUs (Intel Xeon).", "RPA+ single point on HSE06's orbitals, in the DFT code, 2 runs (97 atoms): 3,590 to 4,585 s each on 60 vCPUs (Intel Xeon).", "CCSD(T) within RPA+ single point on HSE06's orbitals, in the DFT code, 2 runs (97 atoms): 8,269 to 10,787 s each on 60 vCPUs (Intel Xeon)."]}